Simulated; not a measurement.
{"formula": "ScIr3Al2", "space_group": "P4/mmm", "property": "electric field gradients and quadrupole couplings", "method": {"name": "r²SCAN", "program": "dft", "known_error": "These runs use's own PAW data, which differ from the ground state's."}, "notes": ["The gradients are for atoms at rest. Vzz is the tensor's principal value of largest size. A coupling is the size of eQVzz/h, for the isotope's tabulated quadrupole moment Q (Stone, IAEA, INDC(NDS)-0833, 2021). A site's number counts its element's sites in the structure's order.", "Spin–orbit coupling is left out, which can move the gradients at and beside Ir. In our tests it moved some heavy elements' by next to nothing, and Bi's in Bi₂Se₃ by over half."], "caution": "Some of these results are doubtful; see the notes after them.", "values": {"sites": {"Sc": {"Vzz_1e21_V_per_m2": 0.57, "asymmetry": 0.0, "isotope": "45Sc", "quadrupole_coupling_size_MHz": 3.05, "highest_NQR_line_MHz": 0.655}, "Ir1": {"Vzz_1e21_V_per_m2": -8.56, "asymmetry": 0.0, "Vzz_axis": "along c", "isotope": "191Ir", "quadrupole_coupling_size_MHz": 169, "highest_NQR_line_MHz": 84.4}, "Ir2": {"Vzz_1e21_V_per_m2": 5.51, "asymmetry": 0.0, "Vzz_axis": "along c", "isotope": "191Ir", "quadrupole_coupling_size_MHz": 109, "highest_NQR_line_MHz": 54.3}, "Al": {"Vzz_1e21_V_per_m2": -0.45, "asymmetry": 0.0, "isotope": "27Al", "quadrupole_coupling_size_MHz": 1.58, "highest_NQR_line_MHz": 0.474}}}, "structure": {"cell": {"a": 3.036, "c": 9.4}, "sites": [["Sc", "1a", 0, 0, 0], ["Ir", "1d", 0.5, 0.5, 0.5], ["Ir", "2h", 0.5, 0.5, 0.1849], ["Al", "2g", 0, 0, 0.3389]], "relaxed_in": "r²SCAN", "starting_structure": "a calculated one from the Alexandria database"}, "ground_state": {"method": "r²SCAN", "program": "dft", "energy_above_hull_meV_per_atom": 33, "magnetic_order": "none"}, "notes_on_the_results": {"notes": ["At Ir2, a coarser mesh of k-points changes the gradient by 6%.", "By Löwdin's projections in the DFT code, Ir1's d orbitals hold 8.19 electrons, and dxy + dx²−y² − (dxz + dyz)/2 − dz² is −0.04, with z along the axis of Vzz; Ir2's d orbitals hold 8.14 electrons, and dxy + dx²−y² − (dxz + dyz)/2 − dz² is −0.03, with z along the axis of Vzz. These counts move charge from anions to cations, so they compare only between sites with like neighbours, and to about 0.03 electron. A positive imbalance makes Vzz more positive, but uneven p orbitals, which aren't counted, often outweigh it.", "The gradient at Ir1 and Ir2 is less sure than the known error says.", "At Sc and Al, a coarser mesh of k-points may change the gradient by up to a quarter, or by 0.04 × 10²¹ V/m² where it is small."]}, "run_times": {"this_property": ["r²SCAN single point with electric field gradients (6 atoms, 4,332 k-points): 72 s on 4 vCPUs (Intel Xeon).", "r²SCAN single point with electric field gradients on a coarser k-mesh as a check (6 atoms, 2,250 k-points): 15 s on 4 vCPUs (Intel Xeon).", "r²SCAN single point (6 atoms, 1,014 k-points): 12 s on 4 vCPUs (AMD EPYC).", "Together these used 6.6 vCPU-minutes."]}}